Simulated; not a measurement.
{"formula": "YPtSb", "space_group": "F-43m", "property": "lattice thermal conductivity", "of": {"temperature_K": 300}, "method": {"name": "the phonons' Boltzmann equation with three-phonon, four-phonon and isotope scattering, and wave-like tunnelling between branches, on forces from r²SCAN", "program": "The DFT code, phono3py 4.13 and FourPhonon 1.3, with our own scripts for the force constants", "known_error": "In our test of r²SCAN near 300 K on 44 crystals that are bonded in three dimensions, it lay typically 13% above single crystals' measured values and 50% above polycrystals', and one in ten was off by a factor of 2."}, "notes": ["The conductivity is a mean over directions, for the perfect lattice as it is at 0 K, whether or not that survives to this temperature.", "The force constants were fitted to the forces in 78 randomly displaced supercells, with Born charges found by perturbation theory with r²SCAN.", "The strongest bonds set the cubic forces' share, which says little of a loosely held atom.", "The carriers' medians are weighted by the heat that each mode carries, and that of the free path needn't be the product of the other two. These medians follow whichever modes still carry the heat, so more scattering can raise them.", "Branches are counted from the lowest at each wavevector.", "The phonons' mesh has 4,913 wavevectors, and a listed mode's share of the heat is that of all its equivalent wavevectors together. The modes nearest Γ also stand for the longer waves that the mesh misses, so their shares, and those of the lowest frequencies, depend on the mesh.", "Tunnelling between branches is in the conductivity, and is left out of the shares of the heat and of the medians.", "The grains' walls are taken to scatter every phonon.", "Wavevectors q are in the reciprocal axes of the conventional cell.", "The values leave out spin–orbit coupling.", "The remaining notes are on the crystal's structure and ground state.", "The ground state's two gaps alone don't show whether spin–orbit coupling has inverted the bands.", "With spin–orbit coupling a gap in r²SCAN is usually too narrow, unless the bands are inverted, so it needn't be nearer the real one than the gap without."], "caution": "The crystal's structure or ground state is in some doubt; see the notes after the results.", "structure": {"cell": {"a": 6.585}, "sites": [["Y", "4a", 0, 0, 0], ["Pt", "4c", 0.25, 0.25, 0.25], ["Sb", "4b", 0.5, 0.5, 0.5]], "relaxed_in": "r²SCAN", "starting_structure": "a measured one from the Crystallography Open Database"}, "values": {"conductivity_W_per_m_K": 4.2, "isotopically_pure_conductivity_W_per_m_K": 4.2, "conductivity_in_100_nm_grains_W_per_m_K": 2.6, "frequency_below_which_heat_is_carried_in_100_nm_grains_cm-1": {"50%": 62, "90%": 173}, "percent_of_heat_by_the_lowest_three_branches_in_100_nm_grains": 75, "lattice_thermal_diffusivity_mm2_per_s": 2.5, "isochoric_heat_capacity_MJ_per_m3_K": 1.68, "heat_carriers": {"median_free_path_nm": 33, "median_speed_km_per_s": 2.1, "median_lifetime_ps": 14, "percent_of_heat_capacity_that_carries_half_the_heat": 1.3}, "frequency_below_which_heat_is_carried_cm-1": {"50%": 43, "90%": 126}, "percent_of_heat_by_frequency_cm-1": {"0 to 20": 15, "20 to 40": 28, "40 to 60": 20, "60 to 80": 12, "80 to 100": 7, "100 to 120": 4, "120 to 140": 5, "140 to 160": 0, "160 to 180": 4, "over 180": 3}, "percent_of_heat_by_branch": {"1": 27, "2": 22, "3": 35, "4": 5, "5": 2, "6": 3, "7 to 9": 7}, "modes_that_carry_the_most_heat": [{"branch": 3, "at": "q = (2/17, 0, 0)", "equivalent_wavevectors": 6, "frequency_cm-1": 25, "speed_km_per_s": 4.2, "lifetime_ps": 150, "percent_of_heat": 7.6}, {"branch": 1, "at": "q = (2/17, 2/17, 0)", "equivalent_wavevectors": 12, "frequency_cm-1": 19, "speed_km_per_s": 2.2, "lifetime_ps": 150, "percent_of_heat": 3.7}, {"branch": 3, "at": "q = (3/17, 1/17, 1/17)", "equivalent_wavevectors": 24, "frequency_cm-1": 41, "speed_km_per_s": 3.9, "lifetime_ps": 25, "percent_of_heat": 3.4}, {"branch": 1, "at": "q = (1/17, 1/17, 1/17)", "equivalent_wavevectors": 8, "frequency_cm-1": 12, "speed_km_per_s": 2.3, "lifetime_ps": 130, "percent_of_heat": 2.9}, {"branch": 2, "at": "q = (1/17, 1/17, 1/17)", "equivalent_wavevectors": 8, "frequency_cm-1": 12, "speed_km_per_s": 2.3, "lifetime_ps": 130, "percent_of_heat": 2.9}, {"branch": 1, "at": "q = (3/17, 3/17, 1/17)", "equivalent_wavevectors": 24, "frequency_cm-1": 29, "speed_km_per_s": 2.1, "lifetime_ps": 73, "percent_of_heat": 2.7}, {"branch": 3, "at": "q = (2/17, 2/17, 0)", "equivalent_wavevectors": 12, "frequency_cm-1": 36, "speed_km_per_s": 4.0, "lifetime_ps": 32, "percent_of_heat": 2.5}, {"branch": 3, "at": "q = (1/17, 1/17, 1/17)", "equivalent_wavevectors": 8, "frequency_cm-1": 22, "speed_km_per_s": 4.2, "lifetime_ps": 30, "percent_of_heat": 2.2}], "heat_capacity_weighted_anharmonic_linewidth_percent_of_frequency": 1.3, "cubic_forces_at_classical_thermal_displacements_percent_of_harmonic": 16, "four_phonon_percent_of_heat_carrying_phonons_scattering": 7, "tunnelling_percent_of_conductivity": 1}, "ground_state": {"method": "r²SCAN", "program": "dft", "energy_above_hull_meV_per_atom": 0, "magnetic_order": "none"}, "notes_on_the_results": {"notes": ["The conductivity would be 8% higher without four-phonon scattering, and 4% lower in the relaxation-time approximation.", "Our own correction for the longest sound waves, which phono3py's mesh samples poorly, gives 10% of the conductivity.", "By the fitted force constants, the lowest optical mode at Γ is 125 cm⁻¹, with 52% of its kinetic energy on Sb and 46% on Pt; and the lowest mode of the waves that double the cell, at L, is 67 cm⁻¹, moving the atoms mostly across the wavevector, with 80% of its kinetic energy on Pt and 12% on Y.", "A separate calculation of its harmonic spectrum, by frozen waves, found no imaginary mode at its own wavevectors.", "The remaining notes are on the crystal's structure and ground state.", "Without spin–orbit coupling, a narrow gap in r²SCAN of a compound of Sb, Te, Hg or Tl can be too wide as well as too narrow."]}, "run_times": {"this_property": ["Drawing of randomly displaced supercells: 1 s on 4 vCPUs (AMD EPYC).", "r²SCAN single point, 76 runs: from 10 s (18 atoms, 48 k-points) to 52 s (30 atoms, 80 k-points) on 16 vCPUs (AMD EPYC), summing to 29 min.", "r²SCAN single point, 6 runs (18 atoms, 36 k-points): 25 to 29 s each on 4 vCPUs (AMD EPYC), summing to 2.7 min.", "r²SCAN DFPT permittivity and Born charges with their ground state (3 atoms, 8×8×8 k-mesh, further k-points of its own for the field's response): 21 s on 4 vCPUs (Intel Xeon).", "phono3py and FourPhonon, phonon Boltzmann transport with three-phonon scattering and randomly sampled four-phonon processes, after a fit of force constants to given forces (3 atoms, 4,913 three-phonon q-points): 80 s on 16 vCPUs (AMD EPYC).", "Together these used 8.2 vCPU-hours."]}}